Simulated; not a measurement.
{"material": "rutile TiO₂ with 6 Sn for Ti in 8 formula units, with its cations in a quasi-random order, stress-free", "wanted": "its energy against competing phases", "series": ["rutile TiO₂ with 6 M for Ti in 8 formula units, with its cations in a quasi-random order, stress-free: M changes", "rutile TiO₂ with n times 1 Sn for Ti, with its cations in a quasi-random order, stress-free: the share changes"], "method": "Plane-wave PAW DFT in VASP 6.6.1 (a patched build, r10), at 0 K and without spin, in a neutral periodic cell, Ti₂Sn₆O₁₆. It has a cutoff of 600 eV, mostly the GW potentials, a correction for Pulay stress, and 16 k-points, moved a quarter of a step off Γ. Its cations' order is the one in that cell whose pair correlations are nearest to a random alloy's. The learned potential PET-MAD searched for distortions from 34 shaken starts, and PBEsol relaxed its lowest minimum. As the cell repeats, its remaining Ti atoms form endless rows of sites under 4.7 Å apart. Each functional relaxed the atoms and the lattice itself, and went on downhill wherever a vibration at Γ was unstable, alone or with a strain, whose stiffness was taken from the learned potential. So only distortions with this cell's period were tried. Each other phase has its own search and relaxations, in a cell and on a k-mesh of its own. The α-PbO₂-type and brookite cells had no test of their vibrations in DFT. HSE06's energies are for the r²SCAN+rVV10 structures, as PBEsol's on a fine k-mesh plus the hybrid's change from it on a coarse one.", "definitions": "A formula unit is that of the undoped host, TiO₂, with its share of any added or missing atoms. Energies have no zero-point or thermal part, and no surfaces. A cell's framework is the bonds of the cations on Ti's sites, up to 1.3 times each one's mean length. The cell counts as its phase while it keeps most of the ideal framework's bonds, gains few others, and keeps roughly its shape, so it may be tilted, distorted, or rebuilt around a dopant. Coordinations are Hoppe's effective ones. Other compounds of these elements, which weren't tried, may lie lower.", "known_errors": ["Against measurements, where the first method is judged by marks that were set beforehand.", "The enthalpy from undoped rutile to anatase, brookite and α-PbO₂-type TiO₂, in r²SCAN+rVV10, PBEsol, the LDA and HSE06: 3 changes are off by 169%, 287%, 240% and 305% of their mean size (mark 50%); the sign is right in 0, 0, 0 and 0 of 3 (mark 100%). That misses.", "No energy of splitting has a check against measurements.", "Every method here puts undoped anatase, brookite and α-PbO₂-type TiO₂ below rutile, though all three are measured to lie above it.", "In four cases, finer k-meshes moved these energies by up to 1.5 meV per formula unit (6% of that difference), and HSE06's by up to 4 meV (1% of that one).", "A doped cell is one arrangement, and not an average over them. So the arrangement, and the cell's shape, can decide the sign of a change, and of a trend with the share.", "The learned potential slightly favours polar forms. Of the first 135 cells that were searched again from another seed, two ended lower, by 1 and 4 meV per formula unit. "], "a_formula_unit_could_split_into": {"rutile TiO₂": 0.25, "rutile SnO₂": 0.75}, "the anatase phase's energy over the rutile one's, in meV per formula unit": {"r²SCAN+rVV10": 206.5, "PBEsol": 119.9, "LDA": 161.6, "HSE06": 102.5, "methods_agree_on_the_sign": "yes"}, "the α-PbO₂-type phase's energy over the rutile one's, in meV per formula unit": {"r²SCAN+rVV10": -11.1, "PBEsol": -12.7, "LDA": -19.7, "HSE06": 6.4, "methods_agree_on_the_sign": "no"}, "the brookite phase's energy over the rutile one's, in meV per formula unit": {"r²SCAN+rVV10": 133.7, "PBEsol": 97.2, "LDA": 114.0, "HSE06": 99.8, "methods_agree_on_the_sign": "yes"}, "its energy over the compounds into which it could split, in meV per formula unit": {"r²SCAN+rVV10": 72.9, "PBEsol": 77.0, "LDA": 82.3, "HSE06": 73.9, "methods_agree_on_the_sign": "yes"}, "changes": {"from": "rutile TiO₂, stress-free", "the anatase phase's energy over the rutile one's, in meV per formula unit": {"r²SCAN+rVV10": 210.8, "PBEsol": 182.7, "LDA": 196.2, "HSE06": 193.8, "methods_agree_on_the_sign": "yes"}, "the α-PbO₂-type phase's energy over the rutile one's, in meV per formula unit": {"r²SCAN+rVV10": 15.5, "PBEsol": 9.7, "LDA": 8.8, "HSE06": 12.6, "methods_agree_on_the_sign": "yes"}, "the brookite phase's energy over the rutile one's, in meV per formula unit": {"r²SCAN+rVV10": 149.4, "PBEsol": 138.5, "LDA": 145.4, "HSE06": 140.6, "methods_agree_on_the_sign": "yes"}}, "each_phase_in_r²SCAN+rVV10": {"rutile": {"space_group": "Cm", "a_b_c_A": [4.709, 4.709, 3.144], "volume_per_formula_unit_A3": 34.85, "mean_bond_A_and_coordination": {"Ti": [1.975, 5.9], "Sn": [2.055, 6.0]}, "framework's_bonds": {"ideal": 48, "lost": 0, "new": 0}, "largest_shift_from_an_ideal_site_A": 0.09, "HSE06_gap_eV": 3.78}, "anatase": {"space_group": "C2/m", "a_b_c_A": [3.919, 3.935, 10.133], "volume_per_formula_unit_A3": 39.07, "mean_bond_A_and_coordination": {"Ti": [1.969, 6.0], "Sn": [2.052, 6.0]}, "framework's_bonds": {"ideal": 48, "lost": 0, "new": 0}, "largest_shift_from_an_ideal_site_A": 0.14, "HSE06_gap_eV": 4.19}, "α-PbO₂-type": {"space_group": "Pc", "a_b_c_A": [4.686, 5.694, 5.133], "volume_per_formula_unit_A3": 34.24, "mean_bond_A_and_coordination": {"Sn": [2.059, 5.9], "Ti": [1.942, 5.2]}, "framework's_bonds": {"ideal": 48, "lost": 0, "new": 0}, "largest_shift_from_an_ideal_site_A": 0.13, "HSE06_gap_eV": 4.22}, "brookite": {"space_group": "Pc", "a_b_c_A": [9.525, 5.646, 5.399], "volume_per_formula_unit_A3": 36.29, "mean_bond_A_and_coordination": {"Sn": [2.056, 6.0], "Ti": [1.966, 5.9]}, "framework's_bonds": {"ideal": 48, "lost": 0, "new": 0}, "largest_shift_from_an_ideal_site_A": 0.14, "HSE06_gap_eV": 4.26}, "rutile TiO₂": {"space_group": "P4_2/mnm", "a_b_c_A": [4.584, 4.584, 2.951], "volume_per_formula_unit_A3": 31.0, "mean_bond_A_and_coordination": {"Ti": [1.954, 6.0]}, "framework's_bonds": {"ideal": 48, "lost": 0, "new": 0}, "largest_shift_from_an_ideal_site_A": 0.0, "HSE06_gap_eV": 3.4}, "rutile SnO₂": {"space_group": "P4_2/mnm", "a_b_c_A": [4.747, 4.747, 3.201], "volume_per_formula_unit_A3": 36.07, "mean_bond_A_and_coordination": {"Sn": [2.061, 6.0]}, "framework's_bonds": {"ideal": 48, "lost": 0, "new": 0}, "largest_shift_from_an_ideal_site_A": 0.01, "HSE06_gap_eV": 2.91}}, "run_times": ["a search with the learned potential PET-MAD, 6 runs (24 atoms): 56 to 114 s each on 16 vCPUs (AMD EPYC).", "PBEsol relaxation in VASP, 14 runs (24 atoms): 51 to 585 s each on 16 vCPUs (AMD EPYC, Intel Xeon).", "PBEsol forces on displaced atoms in VASP, 19 runs (24 atoms): 512 to 1,471 s each on 16 vCPUs (AMD EPYC, Intel Xeon).", "r²SCAN+rVV10 relaxation in VASP, 8 runs (24 atoms): 358 to 1,492 s each on 16 vCPUs (AMD EPYC, Intel Xeon).", "PBEsol permittivity and Born charges by perturbation theory in VASP, 5 runs (24 atoms): 980 to 1,892 s each on 16 vCPUs (AMD EPYC).", "r²SCAN+rVV10 forces on displaced atoms in VASP, 13 runs (24 atoms): 465 to 1,268 s each on 16 vCPUs (AMD EPYC, Intel Xeon).", "r²SCAN+rVV10 relaxation under constant forces in VASP, 5 runs (24 atoms): 1,068 to 1,633 s each on 16 vCPUs (AMD EPYC, Intel Xeon).", "r²SCAN+rVV10 levels on a fine mesh in VASP (24 atoms): 793 s on 16 vCPUs (AMD EPYC).", "PBEsol relaxation under constant forces in VASP, 3 runs (24 atoms): 451 to 1,212 s each on 16 vCPUs (AMD EPYC).", "PBEsol levels on a fine mesh in VASP, 7 runs (24 atoms): 211 to 500 s each on 16 vCPUs (AMD EPYC, Intel Xeon).", "LDA relaxation in VASP, 6 runs (24 atoms): 106 to 877 s each on 16 vCPUs (AMD EPYC).", "LDA forces on displaced atoms in VASP, 5 runs (24 atoms): 286 to 700 s each on 16 vCPUs (AMD EPYC, Intel Xeon).", "LDA permittivity and Born charges by perturbation theory in VASP (24 atoms): 1,451 s on 16 vCPUs (Intel Xeon).", "LDA relaxation under constant forces in VASP (24 atoms): 426 s on 16 vCPUs (Intel Xeon).", "LDA levels on a fine mesh in VASP (24 atoms): 304 s on 16 vCPUs (AMD EPYC).", "HSE06 single point in VASP, 6 runs (24 atoms): 648 to 853 s each on 32 vCPUs (AMD EPYC, Intel Xeon).", "dielectric-dependent hybrid single point in VASP (24 atoms): 705 s on 32 vCPUs (AMD EPYC)."]}